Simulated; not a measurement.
{"film": "amorphous Ga–Zn oxide (Ga:Zn = 1:1)", "defect": "one added H", "method": "Plane-wave PAW DFT in VASP 6.6.1, with the potentials In_d, Ga_d_GW, Zn, O and H, at 450 eV, in a periodic amorphous cell of about 72 metal atoms, made self-consistent at the one k-point (¼, ¼, ¼). Each run begins with a rough one in PBEsol, which in a charged cell gives a BRMIX warning, as it starts from neutral atoms. Every run is a single point at a structure that r²SCAN relaxed in our DFT code, in a cell that a learned potential had quenched. A defect's structure is a minimum from a search about one site. It needn't be the lowest there, nor its charge the stable one. The cell has one defect for about 100 O, and a uniform background cancels any charge. Its O are matched to the perfect film's by the least movement, which also names any vacant site, and a distance from the defect is from the nearest of that site and its H. r²SCAN and LAK are meta-GGAs, and HSE06 is a screened hybrid. A shift is a core electron's binding energy, as XPS sees it, less its element's mean in the perfect cell. An initial-state shift has no hole, and is that of the depth of r²SCAN's 1s level, for the metals too. A shift with the hole comes from the cost in total energy of taking an electron from one atom's O 1s, In 3d, Ga 2p or Zn 2p shell and out of the cell, while the valence electrons relax, without spin, and the atoms and the other core electrons are held. That cost less the 1s level's depth is set against its mean over eight O, or two atoms of that metal, drawn at random from the perfect cell, and the difference is added to the initial-state shift. A defect's cell is aligned with the perfect one on the levels of the half of the atoms that lie furthest from the defect. The atoms described are any hydroxyl's O, the nearest metal to any H on metal and, where electrons are trapped, the nearby metal or pair of metals whose spheres gain most s electrons in r²SCAN. Beside an H, those must also match the metals that hold the electrons in our DFT code. If that leaves no O or no metal, the most changed one is added, which is that within 4 Å whose 1s level the defect moves most, up or down. In, Ga and Zn count as bonded to O within 2.65, 2.35 and 2.5 Å, and to H within 2.45, 2.2 and 2.25, and H to O within 1.3.", "film's_making": "The film is modelled by 8 cubic, periodic and stoichiometric cells of 162 atoms, with no surface and no hydrogen of their own. A learned potential cooled each from a melt, at 10 K/ps from 1,900 to 700 K, at no pressure. r²SCAN relaxed the cells to zero pressure, though a cube keeps a shear stress of about 1 GPa, and aged them: it put a vacancy (neutral, and +2) or a proton at each O, or a hydride beside each metal atom, relaxed, undid that and relaxed again, and kept any form that was over 0.04 eV lower with no O–O or metal–metal bond. A wider search can still find lower ones. A sputtered or ALD film isn't made so, and its structure may differ.", "known_errors": "An initial-state shift can have the wrong sign beside a defect: in our first 450 or so defects, r²SCAN's hole added 0.4 to 1.0 eV at a hydroxyl, and took 0.3 to 1.0 eV from a metal with trapped electrons, 0.2 ± 0.1 from a hydride's metal and 0.1 ± 0.2 from an O beside a vacancy. Beside a charged defect that was alone, with no free carriers, the shifts would be roughly 0.2 eV higher for each positive charge and lower for each negative one, which can be 100% of them, and that isn't added. The few drawn atoms leave the zero of the shifts with a hole unsure by about 0.04 eV, or 8% of a shift of 0.5 eV. In five defects' cells, a cutoff of 600 eV or four k-points moved r²SCAN's shifts by at most 0.01 eV, or 2% of their mean size. Between gases, such shifts were within about 5% of those of PySCF with all electrons, though each metal had only two or three gases. No larger cell was tried, and no second code has repeated a film.", "lab_check": "Against hydroxyls' measured O 1s shifts in eight crystalline hydroxides and oxyhydroxides, r²SCAN's were 14% (0.16 eV) off on average, mostly too small, which passes our bar of 25%. LAK's and HSE06's were 12% off. In amorphous InGaZnO₄, ZnGa₂O₄ and ZnAl₂O₄, seven separations of O 1s from a metal's line, less the same in that metal's own oxide, were 92% (0.23 eV) off in r²SCAN, which misses that bar, though the sources themselves scatter by 0.1 to 0.3 eV. The shifts of metal–metal bonds in GaSe and InSe had the right sign and were 33% too small, but are too few for a test. No shift at a vacancy or a hydride was checked.", "series": "XPS shifts: added H atoms in amorphous Ga–Zn oxide (Ga:Zn = 1:1)", "cell": {"name": "cell 4, site 82", "atoms_with_no_defect": "Ga36 Zn36 O90", "side_Å": 12.64, "film's_density_g/cm³": 5.17}, "charge": "−1", "hydrogen_is": "H on metal", "atoms_within_4_Å_of_the_defect_or_described_below,_by_their_numbers_in_this_cell,_xyz_in_Å": "H 162: 0.00 0.00 0.00; Zn 70: 0.71 1.14 0.87; Zn 59: -1.16 0.66 -1.00; O 144: -1.51 -2.13 0.46; O 133: -2.59 0.63 0.29; O 149: 2.53 1.01 0.30; O 92: -0.56 -0.18 -2.73; Ga 26: -2.27 -0.81 1.45; O 82: 2.19 -1.26 -1.57; O 113: 1.47 0.54 2.67; O 90: -0.65 2.37 -1.94; O 77: -0.19 2.72 1.58; O 81: -1.35 -0.27 2.93; Ga 32: 2.92 0.44 -1.37; Zn 43: 0.86 -1.51 -2.95; Zn 64: -2.12 2.37 1.36; O 137: 2.71 -1.85 1.20; Ga 35: 0.36 1.44 -3.19; Ga 16: 3.03 -0.17 1.87; Ga 20: 2.45 -2.65 -0.42; Zn 45: 0.37 -0.90 3.51; Zn 65: -0.41 -3.43 1.27; O 100: 2.15 1.35 -2.81; Zn 36: -2.56 -2.88 -1.00; O 103: -2.97 -1.38 -2.29", "about_this_form": ["This form came from a search for H on metal, which usually isn't the lowest at this charge: in r²SCAN a hydroxyl beside a metal–metal bond is often lower.", "The film doesn't go back once this defect is undone, so its changes include a lasting rearrangement."], "atoms": [{"line": "O 1s of atom 144", "is": "the most changed O within 4 Å", "neighbours_(and_how_many_O_each_metal_has)": "Ga at 1.81 Å (4 O), Zn at 1.89 Å (4 O), Zn at 1.95 Å (4 O)", "from_the_defect_Å": 2.65, "in_the_perfect_film": "Ga at 1.88 Å (4 O), Zn at 1.99 Å (4 O), Zn at 2.03 Å (4 O), Zn at 2.11 Å (4 O)", "moved_from_there_Å": 0.19, "initial-state_shift_in_r²SCAN_eV": -0.41, "of_which_the_change_from_the_perfect_film_eV": -1.01, "shift_with_the_hole_eV": {"r²SCAN": -0.35, "LAK": -0.36, "HSE06": -0.37}}, {"line": "Zn 2p of atom 70", "is": "the nearest metal to an H on metal", "neighbours": "O at 1.91, 1.95 and 2.04 Å; H at 1.60 Å; nearest metal Zn at 2.69 Å", "from_the_defect_Å": 1.6, "in_the_perfect_film": "O at 1.94, 1.95, 1.98 and 2.14 Å; nearest metal Ga at 2.95 Å", "moved_from_there_Å": 2.16, "initial-state_shift_in_r²SCAN_eV": 0.45, "of_which_the_change_from_the_perfect_film_eV": 0.44, "shift_with_the_hole_eV": {"r²SCAN": 0.09, "LAK": 0.02, "HSE06": 0.05}}], "other_atoms_within_4_Å": {"columns": "the atom (and its neighbours), its distance from the defect in Å, its initial-state shift in r²SCAN, and the change in that from the perfect film, in eV", "rows": ["Zn 59 (3 O and 1 H, was 4 O) 1.67 0.79 -0.27", "O 133 (GaZn3) 2.68 0.21 -0.23", "O 149 (Ga2Zn) 2.74 -0.72 -0.55", "O 92 (Ga2Zn2) 2.79 0.52 -0.61", "Ga 26 (4 O) 2.81 -0.26 -0.34", "O 82 (Ga2Zn) 2.97 -0.13 -0.04", "O 113 (GaZn3, was GaZn2) 3.10 -0.24 0.32", "O 90 (Ga2Zn) 3.13 -0.05 -0.12", "O 77 (GaZn3, was GaZn2) 3.15 0.39 0.72", "O 81 (Ga2Zn) 3.24 -0.25 0.00", "Ga 32 (4 O) 3.25 -0.38 -0.17", "Zn 43 (4 O) 3.43 -0.30 -0.15", "Zn 64 (4 O) 3.46 -0.10 0.29", "O 137 (Ga2Zn) 3.49 -0.41 -0.09", "Ga 35 (4 O) 3.52 0.17 -0.05", "Ga 16 (5 O, was 4 O) 3.56 -0.43 -0.01", "Ga 20 (4 O) 3.64 0.03 0.06", "Zn 45 (4 O) 3.64 -0.15 0.17", "Zn 65 (4 O) 3.68 0.10 -0.32", "O 100 (Ga2Zn) 3.79 0.29 -0.03", "Zn 36 (4 O) 3.98 -0.52 -0.58", "O 103 (Ga2Zn, was Ga2Zn2) 4.00 0.17 -0.70"]}, "initial-state_shifts_in_r²SCAN_of_the_cell's_90_O": {"mean_change_from_the_perfect_film_of_the_12_within_4_Å_eV": -0.2, "greatest_eV": {"here": 0.83, "at_the_same_sites_in_the_perfect_film": 1.13}, "number_over_+0.8_eV": {"here": 1, "at_the_same_sites_in_the_perfect_film": 2}}, "rough_addition_to_the_shifts_beside_the_defect_if_it_were_alone,_with_no_background_or_free_carriers,_as_a_point_charge_in_the_film's_calculated_static_permittivity_eV": -0.24, "mean_seconds_for_one_hole_on_16_vCPUs,_with_the_last_two_starting_from_r²SCAN's_orbitals": {"the start in PBEsol": 204, "r²SCAN": 231, "LAK": 261, "HSE06": 2550}, "run_times": ["r²SCAN ground state, with core levels and field gradients, in VASP, 2 runs (162 to 163 atoms): 352 to 508 s each on 16 vCPUs (AMD EPYC, Intel Xeon).", "single points with a core hole in r²SCAN, then LAK, then HSE06, in VASP, 2 runs (163 atoms): 3,158 to 3,338 s each on 16 vCPUs (AMD EPYC, Intel Xeon).", "LAK ground state, with core levels and field gradients, in VASP (163 atoms): 523 s on 16 vCPUs (Intel Xeon).", "HSE06 ground state, with core levels and field gradients, in VASP (163 atoms): 2,927 s on 16 vCPUs (AMD EPYC)."]}